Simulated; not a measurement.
{"formula": "YScRhIr", "space_group": "F-43m", "property": "optical response and colour of a metal", "method": {"name": "r²SCAN", "program": "dft", "known_error": "In our tests on 21 metals, its reflectance near 633 nm missed the measured one by 4 percentage points in the median, but by 19 to 28 in copper, TiN and AuAl₂, and in an earlier test by 38 in VN."}, "notes": ["The spectrum is that of independent particles, without local fields or spin–orbit coupling. The free electrons' damping isn't calculated, but taken as 0.1 eV. The transitions between bands are smeared by 0.1 eV, and their lifetimes, which would smooth peaks and dips, are left out.", "A reflectance is a flat surface's at normal incidence, and the colour is that of its mirror reflection in daylight. They and ε are means over polarisations. The film is free-standing and has that mean ε, and the sunlight is AM1.5G. The sphere is far smaller than the wavelength, and a value for a range is a mean over photon energy. The dip is the lowest clear local minimum from 390 to 750 nm, and its place is only rough.", "The lowest plasmon is taken as the first energy at which ε₁ rises through zero with an ε₂ under 2, or under 5 if that zero is sharp. The strongest peak of energy loss can lie far higher. Over 8 eV ε₁ often grazes zero, so the plasmon can be many eV wide, and another zero could have counted. Its energy hasn't been tested against measurement."], "values": {"unscreened_plasma_energy_of_free_electrons_eV": 3.96, "lowest_plasmon_eV": 12.39, "interband_onset_eV": null, "reflectance_percent": {"450 nm": 30, "550 nm": 50, "633 nm": 64, "650 nm": 65}, "permittivity_at_633_nm": {"ε1": -8.5, "ε2": 11}, "dip_in_reflectance": {"wavelength_nm": 430, "reflectance_percent": 29}, "interband_ε2": {"0.5 eV": 135, "0.75 eV": 71, "1 eV": 47, "1.25 eV": 25, "1.5 eV": 18, "2 eV": 9.7, "3 eV": 6.9, "5 eV": 10}, "plasmonic_quality_−ε1/ε2_at_633_nm": 0.8, "colour_CIELAB": {"L*": 76, "a*": 6, "b*": 23, "C*": 24}, "sunlight_absorbed_by_an_opaque_piece_percent": 38, "daylight_through_a_10_nm_film_percent": 46, "absorption_of_a_small_sphere_in_water_um2_per_um3": {"400 to 700 nm": 24, "700 to 1350 nm": 4.6}, "mean_interband_ε2_from_800_to_2500_nm": 52}, "structure": {"cell": {"a": 6.635}, "sites": [["Y", "4a", 0, 0, 0], ["Sc", "4b", 0.5, 0.5, 0.5], ["Rh", "4c", 0.25, 0.25, 0.25], ["Ir", "4d", 0.75, 0.75, 0.75]], "relaxed_in": "r²SCAN", "starting_structure": "a calculated one from the Alexandria database"}, "ground_state": {"method": "r²SCAN", "program": "dft", "energy_above_hull_meV_per_atom": 49, "magnetic_order": "none"}, "notes_on_the_results": {"notes": ["The mean ε₁ first rises through zero at 2.50 eV, but with an ε₂ of 6.6 that is too damped to count as a plasmon. The lowest zero that is sharp, or has little loss, is the plasmon at 12.39 eV.", "Up to 8 eV, the mean ε₂ of the transitions between bands has a local peak of 18 at 4.4 eV. It is already over 1 at 0.3 eV, the lowest energy that is looked at, so no onset is given. A clear window, in which it stays under 1 just above the plasmon, is looked for only where the plasmon lies under 5 eV.", "Between 0.5 and 5 eV, a small sphere of it in water absorbs with its most prominent peak at 2.38 eV, where its cross-section for each volume is 35 μm² per μm³ and ε is −1.7 + 6.9i. By 5 eV that cross-section has risen further, to 52. The sphere's plasmon needs ε₁ near −3.5 and a small ε₂."]}, "run_times": {"this_property": ["r²SCAN single point with independent-particle optics (4 atoms, 9×9×9 k-mesh, 73 bands, k·p interpolation between the k-points): 24 s on 4 vCPUs (AMD EPYC)."]}}